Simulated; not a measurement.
{"film": "amorphous InGaZnO₄ of low density (5.53 g/cm³)", "defect": "one H in an oxygen vacancy", "method": "Plane-wave PAW DFT in VASP 6.6.1, with the potentials In_d, Ga_d_GW, Zn, O and H, at 450 eV, in a periodic amorphous cell of about 72 metal atoms, made self-consistent at the one k-point (¼, ¼, ¼). Each run begins with a rough one in PBEsol, which in a charged cell gives a BRMIX warning, as it starts from neutral atoms. Every run is a single point at a structure that r²SCAN relaxed in our DFT code, in a cell that a learned potential had quenched. A defect's structure is a minimum from a search about one site. It needn't be the lowest there, nor its charge the stable one. The cell has one defect for about 100 O, and a uniform background cancels any charge. Its O are matched to the perfect film's by the least movement, which also names any vacant site, and a distance from the defect is from the nearest of that site and its H. r²SCAN and LAK are meta-GGAs, and HSE06 is a screened hybrid. A quadrupole coupling, as NMR sees it, is C_Q = eQV_zz/h, where V_zz is the largest principal value in size of the electric field gradient at the nucleus, with the atoms at rest and no spin. η is that tensor's asymmetry, from 0 to 1, and near 1 the sign of C_Q means little. Q is 2.85783 for ²H, −25.58 for ¹⁷O, 772 for ¹¹⁵In, 107 for ⁷¹Ga and 122 for ⁶⁷Zn, in mb (Pyykkö, Mol. Phys. 116, 1328, 2018), the last good to 8%. The cores are frozen, so their polarisation is left out. The atoms described are any H, any hydroxyl's O, the nearest metal to any H on metal and, where electrons are trapped, the nearby metal or pair of metals whose spheres gain most s electrons in r²SCAN. Beside an H, those must also match the metals that hold the electrons in our DFT code. If that leaves no O or no metal, the most changed one is added, which is that within 4 Å whose 1s level the defect moves most, up or down. In, Ga and Zn count as bonded to O within 2.65, 2.35 and 2.5 Å, and to H within 2.45, 2.2 and 2.25, and H to O within 1.3.", "film's_making": "The film is modelled by 8 cubic, periodic and stoichiometric cells of 168 atoms, with no surface and no hydrogen of their own. A learned potential cooled each from a melt, at 10 K/ps from 1,900 to 700 K, in a swollen box that it then released, which left it less dense, with wider voids. r²SCAN relaxed the cells to zero pressure, though a cube keeps a shear stress of about 1 GPa, and aged them: it put a vacancy (neutral, and +2) or a proton at each O, or a hydride beside each metal atom, relaxed, undid that and relaxed again, and kept any form that was over 0.04 eV lower with no O–O or metal–metal bond. A wider search can still find lower ones. A sputtered or ALD film isn't made so, and its structure may differ.", "known_errors": "Against PySCF's r²SCAN with all electrons in 11 small molecules, the gradients at In, Ga and Zn were on average 10 to 12% too small with the usual potentials, and 2 to 4% with semicore ones, which free the next s and p shells. With either they were about 4% too small at O, and 3% too large at H. In four cells of amorphous InGaZnO₄, semicore potentials raised In's by 10%, Ga's by 9% and Zn's by 4%. No value here is corrected for that. In five defects' cells with the usual potentials, a cutoff of 600 eV or four k-points moved an element's in r²SCAN by under 1% on average. No larger cell was tried, and no second code has repeated a film.", "lab_check": "Against seven measured couplings of Zn, Ga and O in crystalline oxides and hydroxides, r²SCAN's median miss was 20%, which misses our bar of 15%, LAK's 20% and HSE06's 18%. r²SCAN's were 20 to 26% too small at three Ga, 43% at the one Zn, and up to 17% too large at three O. With semicore potentials, which we tried afterwards, its median miss was 18%. We found none at In or H, or in a film.", "series": "Quadrupole couplings: single H atoms in oxygen vacancies in amorphous InGaZnO₄ of low density (5.53 g/cm³)", "cell": {"name": "cell 3, site 93", "atoms_with_no_defect": "In24 Ga24 Zn24 O96", "side_Å": 13.13, "film's_density_g/cm³": 5.53}, "charge": "+1", "hydrogen_is": "H on metal", "metals_about_the_vacant_site_in_the_perfect_film": "InZn2", "atoms_within_4_Å_of_the_defect_or_described_below,_by_their_numbers_in_this_cell,_xyz_in_Å": "the vacant site: -0.01 -1.12 -0.91; H 167: 0.00 0.00 0.00; O 104: 0.78 -2.19 -1.67; Zn 62: -1.42 -0.50 -0.70; Zn 50: 1.20 -1.17 0.05; O 141: -1.81 -2.30 0.12; In 20: -0.83 -3.45 -1.40; O 138: -1.36 0.04 -2.75; O 155: 0.64 2.17 -1.43; O 131: 0.24 -1.49 2.40; O 113: 2.91 0.16 0.06; Ga 42: 1.86 -1.73 -3.06; Zn 59: 2.41 1.24 -1.50; O 130: 1.96 -2.77 0.85; O 135: -3.00 0.75 -0.54; O 162: 1.98 0.13 -3.17; O 153: -1.61 1.28 2.78; Zn 49: -0.61 -0.17 3.51; O 81: -2.51 -3.13 -2.59; O 154: 0.20 -1.90 -4.46; In 0: -3.17 1.15 1.49; In 7: 0.27 1.53 -3.49; In 8: -2.04 -1.55 -4.04; O 94: 3.58 -2.00 -1.71; In 2: -1.43 -2.73 2.30; Ga 44: 1.95 -2.23 2.59; In 21: -2.63 1.73 -2.40; Zn 54: 3.35 0.74 1.99", "nuclei": [{"nucleus": "²H of atom 167", "is": "an H on metal", "neighbours_(and_how_many_O_each_metal_has)": "Zn at 1.66 Å (3 O), Zn at 1.68 Å (3 O); nearest O at 2.67 and 2.83 Å", "C_Q_MHz": {"r²SCAN": 0.058, "LAK": 0.06, "HSE06": 0.06}, "η": {"r²SCAN": 0.58, "LAK": 0.57, "HSE06": 0.58}}, {"nucleus": "¹⁷O of atom 141", "is": "the most changed O within 4 Å", "neighbours_(and_how_many_O_each_metal_has)": "Zn at 2.02 Å (3 O), In at 2.14 Å (5 O), In at 2.26 Å (5 O), In at 2.30 Å (6 O)", "from_the_defect_Å": 2.39, "in_the_perfect_film": "In at 2.05 Å (5 O), In at 2.07 Å (5 O), In at 2.11 Å (6 O)", "moved_from_there_Å": 0.9, "in_the_perfect_film_in_r²SCAN": {"C_Q_MHz": 5.06, "η": 0.17}, "C_Q_MHz": {"r²SCAN": 1.9, "LAK": 1.78, "HSE06": 1.99}, "η": {"r²SCAN": 0.87, "LAK": 0.82, "HSE06": 0.96}}, {"nucleus": "⁶⁷Zn of atom 62", "is": "the nearest metal to an H on metal", "neighbours": "O at 2.02, 2.03 and 2.12 Å; H at 1.66 Å; nearest metal Zn at 2.80 Å", "from_the_defect_Å": 1.54, "in_the_perfect_film": "O at 1.84, 1.94, 2.10 and 2.12 Å; nearest metal In at 2.85 Å", "moved_from_there_Å": 1.07, "in_the_perfect_film_in_r²SCAN": {"C_Q_MHz": -30.5, "η": 0.5}, "C_Q_MHz": {"r²SCAN": 19.2, "LAK": 19.7, "HSE06": 19.8}, "η": {"r²SCAN": 0.37, "LAK": 0.38, "HSE06": 0.4}}], "other_atoms_within_4_Å": {"columns": "the atom (and its neighbours), its distance from the defect in Å, C_Q in MHz in the perfect film in r²SCAN, the same here in r²SCAN, LAK and HSE06, and η here in r²SCAN", "rows": ["O 104 (InGaZn, was In2GaZn) 1.54 -3.35 5.48 5.13 5.70 0.74", "Zn 50 (3 O and 1 H, was 4 O) 1.55 24.1 -27.3 -27.9 -28.5 0.63", "In 20 (5 O) 2.52 150 149 149 156 0.69", "O 138 (In3Zn) 2.56 -3.12 -2.24 2.07 -2.45 0.93", "O 155 (InGaZn, was InGaZn2) 2.67 -2.73 3.58 3.48 3.60 0.70", "O 131 (InGaZn, was InGaZn2) 2.83 2.28 3.26 3.07 3.43 0.96", "O 113 (GaZn3) 2.91 1.78 1.55 1.45 1.64 0.62", "Ga 42 (5 O) 2.92 -24.6 26.2 26.7 27.0 0.54", "Zn 59 (4 O) 3.09 -11.6 -12.2 -12.4 -12.7 0.94", "O 130 (GaZn2) 3.11 -4.51 4.53 4.30 4.69 0.58", "O 135 (In3Zn) 3.14 5.28 3.06 2.80 3.24 0.82", "O 162 (InGaZn2) 3.26 -3.86 -3.23 -3.08 -3.40 0.86", "O 153 (InZn2) 3.46 5.05 5.26 4.84 5.44 0.71", "Zn 49 (4 O) 3.57 22.8 25.3 25.8 25.9 0.37", "O 81 (In4) 3.62 3.34 3.18 3.02 3.28 0.36", "O 154 (In2Ga2) 3.64 1.65 1.52 1.49 1.53 0.42", "In 0 (4 O) 3.69 -137 -206 -204 -221 0.80", "In 7 (6 O) 3.71 142 152 151 161 0.94", "In 8 (6 O) 3.75 -128 -171 -170 -183 0.34", "O 94 (Ga2Zn2) 3.79 -2.27 -2.42 -2.27 -2.53 0.73", "In 2 (5 O) 3.85 -119 -198 -196 -210 0.68", "Ga 44 (4 O) 3.93 22.7 -15.1 -15.0 -15.9 0.69", "In 21 (5 O) 3.96 196 201 198 210 0.32", "Zn 54 (4 O) 3.97 22.0 19.5 19.7 19.9 0.85"]}, "run_times": ["r²SCAN ground state, with core levels and field gradients, in VASP, 2 runs (168 atoms): 896 to 903 s each on 16 vCPUs (AMD EPYC).", "LAK ground state, with core levels and field gradients, in VASP (168 atoms): 962 s on 16 vCPUs (AMD EPYC).", "HSE06 ground state, with core levels and field gradients, in VASP (168 atoms): 4,179 s on 16 vCPUs (Intel Xeon)."]}